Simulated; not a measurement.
{"formula": "TlPb2YCl8", "space_group": "P2/m", "property": "refractive index and optical absorption", "method": {"name": "r²SCAN with spin–orbit coupling, by independent particles, with the shift that would give HSE06's gap without the coupling, and without excitons, local fields or phonons", "program": "dft", "known_error": "In our tests it missed 15 measured gaps of compounds of Tl, Pb or Bi by 0.4 eV on average, mostly too low, and eight refractive indices were 4% too high."}, "notes": ["Each transition is smeared by 0.1 eV, which limits how well an onset is placed.", "If this is a halide perovskite, its gap with the coupling is far too narrow: in our tests by 0.5 eV with germanium, and in static cubic cells by 1.1 to 2.1 with tin and 1.5 with lead.", "The remaining notes are on the crystal's structure and ground state.", "The gap of a halide in r²SCAN+rVV10 is typically 25 to 35% too narrow, by our tests.", "With spin–orbit coupling a gap in r²SCAN+rVV10 is usually too narrow, so it needn't be nearer the real one than the gap without."], "structure": {"cell": {"a": 6.447, "b": 8.816, "c": 6.638, "beta": 90.46}, "sites": [["Tl", "1a", 0, 0, 0], ["Pb", "2l", 0.5, 0.2496, 0.5], ["Y", "1b", 0, 0.5, 0], ["Cl", "2m", 0.2577, 0, 0.6131], ["Cl", "2n", 0.2281, 0.5, 0.6667], ["Cl", "4o", 0.247, 0.2864, 0.1418]], "relaxed_in": "r²SCAN+rVV10", "starting_structure": "a calculated one from the Alexandria database"}, "values": {"refractive_index_at_long_wavelengths": 1.94, "electronic_permittivity": 3.78, "refractive_index_at_589_nm": 2.01, "refractive_index_at_589_nm_by_polarisation": {"at 20° from c": 1.98, "at 20° from a": 2.01, "along b": 2.05}, "birefringence_at_long_wavelengths": 0.065, "birefringence_at_589_nm": 0.069, "abbe_number": 19, "onset_of_direct_absorption_at_1_per_μm_eV": 3.79, "onset_above_band_gap_eV": 0.35, "onset_of_direct_absorption_at_10_per_μm_eV": 4.36, "direct_absorption_at_589_nm_per_μm": 0, "efficiency_of_an_ideal_solar_cell_0.5_μm_thick_by_direct_absorption_percent": 0.2}, "ground_state": {"method": "r²SCAN+rVV10", "program": "dft", "energy_above_hull_meV_per_atom": 78, "magnetic_order": "none"}, "notes_on_the_results": {"notes": ["Every transition is moved up by 0.52 eV, which without the coupling would make the least direct gap 4.40 eV, as in HSE06. The coupling narrows r²SCAN's least direct gap by 0.60 eV, to 3.27 eV, which the shift makes 3.79 eV. It narrows r²SCAN's band gap by 0.57 eV, and the same change turns the 4.02 eV in HSE06 into 3.45 eV.", "The polarisations' onsets lie close together: their spread, from where one reaches 1 per μm to where all do, is 0.05 eV.", "Up to 11 eV, the mean ε₂, smoothed by 0.1 eV, has peaks of 3.0 at 4.7 eV, 4.8 at 5.6 eV and 5.4 at 6.8 eV.", "Without the coupling, by the same functional and shift, absorption would reach 1 per μm at 4.48 eV, which is 0.46 eV above its band gap of 4.02 eV; the spread between polarisations would be 0.45 eV; the index at 589 nm would be 1.97; the Abbe number would be 22.8; a film's efficiency would be 0.0%."]}, "run_times": {"this_property": ["r²SCAN single point, 2 runs (12 atoms): 10 s (24 k-points) and 17 s (96 k-points) on 4 vCPUs (Intel Xeon).", "r²SCAN single point with band energies (12 atoms, 24 k-points, bands at 89 k-points): 11 s on 16 vCPUs (Intel Xeon).", "r²SCAN single point with band energies, 2 runs (12 atoms, 24 k-points): 15 s (bands at 10 k-points) and 29 s (bands at 41 k-points) on 4 vCPUs (Intel Xeon).", "HSE06 single point with band energies (12 atoms, 16 k-points, bands at 5 k-points): 15 s on 16 vCPUs (Intel Xeon).", "r²SCAN+SOC single point with band energies (12 atoms, 24 k-points, with a search for the band edges over many further k-points): 14 s on 16 vCPUs (Intel Xeon).", "r²SCAN+SOC single point with independent-particle optics (12 atoms, 36 k-points, 972-point k-mesh for the optics, 250 bands): 14 min on 16 vCPUs (Intel Xeon).", "r²SCAN single point with independent-particle optics (12 atoms, 36 k-points, 972-point k-mesh for the optics, 125 bands): 2.1 min on 16 vCPUs (AMD EPYC).", "r²SCAN single point with independent-particle optics (12 atoms, 54 k-points, 125 bands, k·p interpolation between the k-points): 2.4 min on 4 vCPUs (Intel Xeon).", "Together these used 4.7 vCPU-hours."]}}